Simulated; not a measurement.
{"formula": "BaTe2", "space_group": "Pnma", "property": "orbital make-up of the electronic states", "method": {"name": "r²SCAN+rVV10, with Löwdin's projections of the states", "program": "our DFT code", "known_error": "In our tests on 61 crystals, our DFT code and VASP agreed within 0.05 eV on a centre and 1 point on a share nine times in ten, but another choice of orbitals often changes a share by 10 to 60% of itself, and typically moves a centre by 0.1 eV, or by 0.3 for an early metal's d and 0.7 for a metal's p."}, "notes": ["Our DFT code projects the states on free atoms' orbitals, made orthogonal by Löwdin's method, and our own script averages over energy, so counts and shares are approximate.", "A shell's centre is the mean energy of the middle 80% of its filled states, over all its element's atoms, and its marks are the means around their 10% and 90% points. Its count includes its share of the bonds, so a formally empty shell has one too.", "Energies are from the valence-band top, and states are counted down to −17 eV. A shell may have gaps between its marks, so its centre is a mean and needn't be a level. Weight in a distant band can pull a mark far out, and the centre too.", "The shares of the highest filled and the lowest empty state are means over any states that are degenerate with them. Those within 0.3 eV can differ, since a flatter band nearby can outweigh that state.", "The rest of the states lies in shells that aren't named, such as most elements' outer s, or in no orbital, as between the atoms. Most metals' empty p shells aren't projected on, so their neighbours' counts and shares take in part of that weight.", "The empty d shell of Ba is projected on for the shares, and not for the counts.", "The d shell of Ba is wide enough to take in part of the neighbours' states, so its weight in the filled states can be too high.", "These states are calculated without spin–orbit coupling, which would split Ba 5p and Te 5p.", "The remaining notes are on the crystal's structure and ground state.", "Without spin–orbit coupling, a narrow gap in r²SCAN+rVV10 of a compound of Sb, Te, Hg or Tl can be too wide as well as too narrow.", "With spin–orbit coupling a gap in r²SCAN+rVV10 is usually too narrow, so it needn't be nearer the real one than the gap without."], "caution": "The crystal's structure or ground state is in some doubt; see the notes after the results.", "values": {"filled_shells": {"Ba 5p": {"electrons_per_atom": 6.0, "centre_eV": -13.06, "lower_mark_eV": -13.3, "upper_mark_eV": -12.3}, "Te 5s": {"electrons_per_atom": 1.9, "centre_eV": -10.45, "lower_mark_eV": -12.6, "upper_mark_eV": -8.2}, "Te 5p": {"electrons_per_atom": 4.7, "centre_eV": -2.04, "lower_mark_eV": -4.5, "upper_mark_eV": -0.6}}, "shares_within_0.3_eV_of_the_valence_band_top_percent": {"Te 5p": 84, "Ba 5d": 8, "Te 5s": 5, "the rest": 3}, "shares_within_0.3_eV_of_the_conduction_band_bottom_percent": {"Te 5p": 79, "Ba 5d": 12, "Te 5s": 4, "the rest": 6}, "shares_of_the_highest_filled_state_percent": {"Te 5p": 87, "Ba 5d": 6, "Te 5s": 4, "the rest": 3}, "shares_of_the_lowest_empty_state_percent": {"Te 5p": 74, "Ba 5d": 16, "Te 5s": 4, "the rest": 6}}, "structure": {"cell": {"a": 8.28, "b": 4.543, "c": 11.625}, "sites": [["Ba", "4c", 0.1851, 0.25, 0.1484], ["Te", "4c", 0.1018, 0.25, 0.455], ["Te", "4c", 0.1359, 0.25, 0.8416]], "relaxed_in": "r²SCAN+rVV10", "starting_structure": "a calculated one from the Alexandria database"}, "ground_state": {"method": "r²SCAN+rVV10", "program": "our DFT code", "energy_above_hull_meV_per_atom": 6, "magnetic_order": "none"}, "notes_on_the_results": {"notes": ["The highest energy at which Ba 5p holds most of the states is −12.82 eV, and the next band begins 0.30 eV above that.", "The remaining notes are on the crystal's structure and ground state.", "The crystal lies 6 meV per atom above another structure of this formula, one from the Materials Project in space group I4/mcm."]}, "run_times": {"this_property": ["Our DFT code, r²SCAN+rVV10 single point with density of states, 2 runs (12 atoms, 84 k-points, 420-point k-mesh for the density of states): 36 s each on 16 vCPUs (AMD EPYC).", "Of these, the runs added for the analysis of the shells (methods run: r²SCAN+rVV10) used 9.6 vCPU-minutes.", "Of these, the runs added for the analysis of the band edges (methods run: r²SCAN+rVV10) used 9.6 vCPU-minutes.", "A calculation may also rest on runs that weren't added for it."]}}